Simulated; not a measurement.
{"formula": "Ba2CuO4", "space_group": "I4/mmm", "property": "plasma frequency and Fermi velocity", "method": {"name": "r²SCAN", "program": "The DFT code and BoltzTraP2 26.3.1", "known_error": "In our tests on 28 metals, its plasma frequencies missed the measured ones by 13% in the median and were mostly too high, most of all in the magnets Fe and FeSn, at 1.7 and 2.6 times the measured."}, "notes": ["BoltzTraP2 interpolated the bands from 1183 irreducible k-points. The sums over the Fermi surface are at 300 K, without spin–orbit coupling. The plasma frequency is Drude's, unscreened. All electrons are taken to have one mean free path λ, which isn't calculated. Correlations that make electrons heavier are left out."], "caution": "The crystal's structure or ground state is in some doubt; see the notes after the results.", "structure": {"cell": {"a": 4.007, "c": 12.924}, "sites": [["Ba", "4e", 0, 0, 0.3583], ["Cu", "2a", 0, 0, 0], ["O", "4c", 0, 0.5, 0], ["O", "4e", 0, 0, 0.1468]], "relaxed_in": "r²SCAN", "starting_structure": "a calculated one from the Alexandria database"}, "values": {"plasma_frequency_eV": 3.1, "rms_fermi_velocity_1e5_m_per_s": 4.02, "resistivity_times_mean_free_path_1e-16_ohm_m2": 25.1, "lowest_plasma_frequency_eV": 0.79, "highest_plasma_frequency_eV": 3.76, "resistivity_times_mean_free_path_along_best_axis_1e-16_ohm_m2": 18.1, "resistivity_times_mean_free_path_along_worst_axis_1e-16_ohm_m2": 116}, "ground_state": {"method": "r²SCAN", "program": "dft", "energy_above_hull_meV_per_atom": 64, "magnetic_order": "none"}, "notes_on_the_results": {"notes": ["The plasma frequency is 3.76 eV in the ab plane and 0.79 along c, with a root mean square of 3.10.", "The resistivity times λ is 18.1 × 10⁻¹⁶ Ω m² in the ab plane and 116 along c, with a harmonic mean of 25.1.", "The remaining notes are on the crystal's structure and ground state.", "By the formula's charges, there are holes on its Cu or its anions, which r²SCAN may spread too far. So the real crystal may have moments or a gap, as most other salts with such holes do in our calculations."]}, "run_times": {"this_property": ["r²SCAN single point with band energies, 2 runs (7 atoms, 400 k-points): 9 s (bands at 87 k-points) and 18 s (bands at 180 k-points) on 4 vCPUs.", "r²SCAN single point with band energies, 5 runs (7 atoms, 400 k-points): from 8 s (bands at 525 k-points) to 13 s (bands at 1,183 k-points) on 16 vCPUs (AMD EPYC), summing to 51 s.", "BoltzTraP2, band interpolation and Boltzmann transport, 4 runs (7 atoms, 6 bands): from 5 s (87 irreducible k-points) to 14 s (1,183 irreducible k-points) on 4 vCPUs (AMD EPYC), summing to 31 s.", "Together these used 17 vCPU-minutes."]}}